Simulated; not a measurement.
{"formula": "Ca5AlTi3NbSi5O25", "space_group": "P-1", "property": "electric field gradients and quadrupole couplings", "method": {"name": "r²SCAN", "program": "dft", "known_error": "In our tests on 74 crystals, 83 quadrupole couplings of various elements lay typically 10% from the measured ones, and within 25% four times in five, though small ones can be far off."}, "notes": ["The gradients are for atoms at rest. Vzz is the tensor's principal value of largest size. A coupling is the size of eQVzz/h, for the isotope's tabulated quadrupole moment Q (Stone, IAEA, INDC(NDS)-0833, 2021). A site's number counts its element's sites in the structure's order.", "The remaining notes are on the crystal's structure and ground state.", "In a wide-gap oxide of Ti, V, Nb, Ta, Mo or W, the gap in r²SCAN is typically 0 to 15% below the measured edge of absorption, by our tests."], "caution": "Some of these results are doubtful; see the notes after them.", "values": {"sites": {"Ca1": {"Vzz_1e21_V_per_m2": 5.39, "asymmetry": 0.51, "isotope": "43Ca", "quadrupole_coupling_size_MHz": 5.31, "highest_NQR_line_MHz": 1.11}, "Ca2": {"Vzz_1e21_V_per_m2": 5.55, "asymmetry": 0.49, "isotope": "43Ca", "quadrupole_coupling_size_MHz": 5.47, "highest_NQR_line_MHz": 1.14}, "Ca3": {"Vzz_1e21_V_per_m2": 5.05, "asymmetry": 0.69, "isotope": "43Ca", "quadrupole_coupling_size_MHz": 4.98, "highest_NQR_line_MHz": 1.01}, "Ca4": {"Vzz_1e21_V_per_m2": 4.83, "asymmetry": 0.62, "isotope": "43Ca", "quadrupole_coupling_size_MHz": 4.76, "highest_NQR_line_MHz": 0.979}, "Ca5": {"Vzz_1e21_V_per_m2": 5.3, "asymmetry": 0.52, "isotope": "43Ca", "quadrupole_coupling_size_MHz": 5.23, "highest_NQR_line_MHz": 1.09}, "Al": {"Vzz_1e21_V_per_m2": -2.8, "asymmetry": 0.34, "Vzz_axis": "towards a neighbouring O", "isotope": "27Al", "quadrupole_coupling_size_MHz": 9.92, "highest_NQR_line_MHz": 2.91}, "Ti1": {"Vzz_1e21_V_per_m2": -9.09, "asymmetry": 0.32, "isotope": "49Ti", "quadrupole_coupling_size_MHz": 54.3, "highest_NQR_line_MHz": 11.5}, "Ti2": {"Vzz_1e21_V_per_m2": -8.8, "asymmetry": 0.29, "isotope": "49Ti", "quadrupole_coupling_size_MHz": 52.6, "highest_NQR_line_MHz": 11.2}, "Ti3": {"Vzz_1e21_V_per_m2": -8.78, "asymmetry": 0.39, "isotope": "49Ti", "quadrupole_coupling_size_MHz": 52.4, "highest_NQR_line_MHz": 11.1}, "Ti4": {"Vzz_1e21_V_per_m2": -9.02, "asymmetry": 0.28, "isotope": "49Ti", "quadrupole_coupling_size_MHz": 53.9, "highest_NQR_line_MHz": 11.5}, "Nb": {"Vzz_1e21_V_per_m2": -23.2, "asymmetry": 0.21, "isotope": "93Nb", "quadrupole_coupling_size_MHz": 179, "highest_NQR_line_MHz": 29.8}, "Si1": {"Vzz_1e21_V_per_m2": 0.76, "asymmetry": 0.88}, "Si2": {"Vzz_1e21_V_per_m2": 1.2, "asymmetry": 0.63}, "Si3": {"Vzz_1e21_V_per_m2": -1.82, "asymmetry": 0.82}, "Si4": {"Vzz_1e21_V_per_m2": -1.47, "asymmetry": 0.83}, "Si5": {"Vzz_1e21_V_per_m2": -0.69, "asymmetry": 0.94}, "O1": {"Vzz_1e21_V_per_m2": 5.32, "asymmetry": 0.22, "isotope": "17O", "quadrupole_coupling_size_MHz": 3.29, "highest_NQR_line_MHz": 0.978}, "O2": {"Vzz_1e21_V_per_m2": 5.08, "asymmetry": 0.17, "isotope": "17O", "quadrupole_coupling_size_MHz": 3.15, "highest_NQR_line_MHz": 0.939}, "O3": {"Vzz_1e21_V_per_m2": 5.68, "asymmetry": 0.21, "isotope": "17O", "quadrupole_coupling_size_MHz": 3.52, "highest_NQR_line_MHz": 1.05}, "O4": {"Vzz_1e21_V_per_m2": -0.78, "asymmetry": 0.25, "isotope": "17O", "quadrupole_coupling_size_MHz": 0.482, "highest_NQR_line_MHz": 0.143}, "O5": {"Vzz_1e21_V_per_m2": 5.04, "asymmetry": 0.56, "isotope": "17O", "quadrupole_coupling_size_MHz": 3.12, "highest_NQR_line_MHz": 0.889}, "O6": {"Vzz_1e21_V_per_m2": 5.1, "asymmetry": 0.29, "isotope": "17O", "quadrupole_coupling_size_MHz": 3.16, "highest_NQR_line_MHz": 0.932}, "O7": {"Vzz_1e21_V_per_m2": 2.43, "asymmetry": 0.33, "isotope": "17O", "quadrupole_coupling_size_MHz": 1.5, "highest_NQR_line_MHz": 0.442}, "O8": {"Vzz_1e21_V_per_m2": 4.97, "asymmetry": 0.28, "isotope": "17O", "quadrupole_coupling_size_MHz": 3.07, "highest_NQR_line_MHz": 0.908}, "O9": {"Vzz_1e21_V_per_m2": 4.99, "asymmetry": 0.32, "isotope": "17O", "quadrupole_coupling_size_MHz": 3.09, "highest_NQR_line_MHz": 0.908}, "O10": {"Vzz_1e21_V_per_m2": 4.94, "asymmetry": 0.21, "isotope": "17O", "quadrupole_coupling_size_MHz": 3.06, "highest_NQR_line_MHz": 0.909}, "O11": {"Vzz_1e21_V_per_m2": 4.89, "asymmetry": 0.2, "isotope": "17O", "quadrupole_coupling_size_MHz": 3.03, "highest_NQR_line_MHz": 0.901}, "O12": {"Vzz_1e21_V_per_m2": 5.08, "asymmetry": 0.18, "isotope": "17O", "quadrupole_coupling_size_MHz": 3.14, "highest_NQR_line_MHz": 0.937}, "O13": {"Vzz_1e21_V_per_m2": 4.95, "asymmetry": 0.27, "isotope": "17O", "quadrupole_coupling_size_MHz": 3.06, "highest_NQR_line_MHz": 0.907}, "O14": {"Vzz_1e21_V_per_m2": 2.13, "asymmetry": 0.38, "isotope": "17O", "quadrupole_coupling_size_MHz": 1.32, "highest_NQR_line_MHz": 0.385}, "O15": {"Vzz_1e21_V_per_m2": 5.17, "asymmetry": 0.32, "isotope": "17O", "quadrupole_coupling_size_MHz": 3.2, "highest_NQR_line_MHz": 0.941}, "O16": {"Vzz_1e21_V_per_m2": -0.81, "asymmetry": 0.24, "isotope": "17O", "quadrupole_coupling_size_MHz": 0.503, "highest_NQR_line_MHz": 0.149}, "O17": {"Vzz_1e21_V_per_m2": 5.0, "asymmetry": 0.61, "isotope": "17O", "quadrupole_coupling_size_MHz": 3.1, "highest_NQR_line_MHz": 0.874}, "O18": {"Vzz_1e21_V_per_m2": 4.92, "asymmetry": 0.29, "isotope": "17O", "quadrupole_coupling_size_MHz": 3.05, "highest_NQR_line_MHz": 0.9}, "O19": {"Vzz_1e21_V_per_m2": 5.05, "asymmetry": 0.18, "isotope": "17O", "quadrupole_coupling_size_MHz": 3.13, "highest_NQR_line_MHz": 0.933}, "O20": {"Vzz_1e21_V_per_m2": 4.89, "asymmetry": 0.3, "isotope": "17O", "quadrupole_coupling_size_MHz": 3.03, "highest_NQR_line_MHz": 0.893}, "O21": {"Vzz_1e21_V_per_m2": 5.42, "asymmetry": 0.16, "isotope": "17O", "quadrupole_coupling_size_MHz": 3.35, "highest_NQR_line_MHz": 1.0}, "O22": {"Vzz_1e21_V_per_m2": 4.89, "asymmetry": 0.33, "isotope": "17O", "quadrupole_coupling_size_MHz": 3.03, "highest_NQR_line_MHz": 0.889}, "O23": {"Vzz_1e21_V_per_m2": 5.7, "asymmetry": 0.28, "isotope": "17O", "quadrupole_coupling_size_MHz": 3.53, "highest_NQR_line_MHz": 1.04}, "O24": {"Vzz_1e21_V_per_m2": -0.85, "asymmetry": 0.3, "isotope": "17O", "quadrupole_coupling_size_MHz": 0.525, "highest_NQR_line_MHz": 0.155}, "O25": {"Vzz_1e21_V_per_m2": 5.14, "asymmetry": 0.3, "isotope": "17O", "quadrupole_coupling_size_MHz": 3.18, "highest_NQR_line_MHz": 0.938}}}, "structure": {"cell": {"a": 5.425, "b": 7.036, "c": 24.909, "alpha": 84.68, "beta": 86.02, "gamma": 76.28}, "sites": [["Ca", "2i", 0.0628, 0.3836, 0.1342], ["Ca", "2i", 0.1384, 0.0099, 0.2671], ["Ca", "2i", 0.2551, 0.8077, 0.5321], ["Ca", "2i", 0.3426, 0.3905, 0.6662], ["Ca", "2i", 0.4629, 0.1888, 0.9346], ["Al", "2i", 0.1978, 0.9003, 0.3993], ["Ti", "1a", 0, 0, 0], ["Ti", "1c", 0, 0.5, 0], ["Ti", "2i", 0.3984, 0.8029, 0.7994], ["Ti", "2i", 0.4007, 0.3007, 0.8009], ["Nb", "2i", 0.2026, 0.3979, 0.4003], ["Si", "2i", 0.0455, 0.8864, 0.136], ["Si", "2i", 0.1529, 0.5145, 0.2627], ["Si", "2i", 0.2525, 0.277, 0.5381], ["Si", "2i", 0.35, 0.9217, 0.6634], ["Si", "2i", 0.4461, 0.6879, 0.9359], ["O", "2i", 0.0329, 0.1542, 0.5385], ["O", "2i", 0.0415, 0.9399, 0.8226], ["O", "2i", 0.0783, 0.0658, 0.6488], ["O", "2i", 0.098, 0.2366, 0.9859], ["O", "2i", 0.0953, 0.4173, 0.3233], ["O", "2i", 0.1004, 0.9853, 0.0758], ["O", "2i", 0.1014, 0.1583, 0.413], ["O", "2i", 0.118, 0.3357, 0.7511], ["O", "2i", 0.1615, 0.4608, 0.577], ["O", "2i", 0.167, 0.2448, 0.8634], ["O", "2i", 0.2344, 0.5558, 0.937], ["O", "2i", 0.2411, 0.3379, 0.2225], ["O", "2i", 0.2816, 0.4602, 0.0497], ["O", "2i", 0.295, 0.6411, 0.3869], ["O", "2i", 0.3007, 0.8217, 0.7241], ["O", "2i", 0.3007, 0.565, 0.8135], ["O", "2i", 0.3042, 0.377, 0.477], ["O", "2i", 0.3173, 0.7365, 0.15], ["O", "2i", 0.3583, 0.8623, 0.9772], ["O", "2i", 0.3665, 0.6437, 0.263], ["O", "2i", 0.43, 0.9547, 0.3382], ["O", "2i", 0.4392, 0.7401, 0.6232], ["O", "2i", 0.4751, 0.8657, 0.4479], ["O", "2i", 0.5013, 0.0377, 0.7864], ["O", "2i", 0.4992, 0.7857, 0.8755]], "relaxed_in": "r²SCAN", "starting_structure": "a calculated one from the Materials Project"}, "ground_state": {"method": "r²SCAN", "program": "dft", "energy_above_hull_meV_per_atom": 3, "magnetic_order": "none"}, "notes_on_the_results": {"notes": ["By Löwdin's projections, Al's p orbital along the axis of Vzz holds 0.45 electrons, and the two across it 0.42 each on average. These counts move charge from anions to cations, so they compare only between sites with like neighbours, and to about 0.03 electron. In our tests an imbalance of under 0.2 electron followed the gradient poorly.", "Where the asymmetry is near 1, Vzz's sign and axis say little."]}, "run_times": {"this_property": ["r²SCAN single point with electric field gradients (80 atoms, 48 k-points): 1.8 min on 16 vCPUs (Intel Xeon).", "r²SCAN single point (80 atoms, 48 k-points): 81 s on 16 vCPUs (AMD EPYC).", "Together these used 50 vCPU-minutes."]}}